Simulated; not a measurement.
{"formula": "PaTeClO6", "space_group": "Imma", "property": "Bader charges", "method": {"name": "r²SCAN, with Bader's analysis of the density", "program": "our DFT code", "known_error": "In our tests on over 100 crystals, our DFT code's and VASP's mean charges of an element differed by 0.01 e in the median, and by about 0.3 e at most, in perchlorates, where our DFT code's match a calculation with all the electrons."}, "notes": ["Sites are numbered by element in the order of the structure's list, and are given only where an element's atoms differ by 0.05 e or more.", "A Bader charge is not an oxidation state: in a salt it's usually smaller, and in an alloy it also counts how the atoms share the space.", "Our own script averages the atoms' charges, and gives any maximum of the density on a bond between two like atoms of a non-metal or metalloid to those atoms.", "The values leave out spin–orbit coupling.", "The remaining notes are on the crystal's structure and ground state.", "Few compounds of Pa have been made, so a missing competing phase is likelier than usual.", "Where empty 5f levels set the gap, that in r²SCAN can be far narrower than a hybrid functional's, and we haven't tested it against measurement."], "values": {"mean_charges_e": {"Pa": 3.06, "Te": 3.53, "Cl": 0.23, "O": -1.14}, "charges_of_unlike_sites_e": {"O1": -1.21, "O2": -0.91, "O3": -1.18}, "mean_basin_volumes_Å3": {"Pa": 16.5, "Te": 8.4, "Cl": 30.3, "O": 15.8}}, "structure": {"cell": {"a": 7.229, "b": 8.684, "c": 10.422}, "sites": [["Pa", "4a", 0, 0, 0], ["Te", "4c", 0.25, 0.25, 0.25], ["Cl", "4e", 0, 0.25, 0.7407], ["O", "4e", 0, 0.25, 0.3156], ["O", "4e", 0, 0.25, 0.9028], ["O", "16j", 0.1946, 0.0951, 0.1253]], "relaxed_in": "r²SCAN", "starting_structure": "a calculated one from the Alexandria database"}, "ground_state": {"method": "r²SCAN", "program": "our DFT code", "energy_above_hull_meV_per_atom": 90, "magnetic_order": "none"}, "notes_on_the_results": {"notes": ["The basins leave out 8% of the cell, where the density is under 0.001 electrons per bohr³."]}, "run_times": {"this_property": ["Our DFT code, r²SCAN single point with Bader charges (18 atoms, 5×5×5 k-mesh): 58 s on 4 vCPUs (Intel Xeon)."]}}